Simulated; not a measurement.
{"formula": "Ag10Si4O13", "space_group": "P-1", "property": "point defect", "of": {"defect": "interstitial H"}, "method": {"name": "r²SCAN supercell at one k-point, searched from several starting structures in PBEsol, corrected for its size, and set against HSE06's band edges", "program": "VASP 6.6.1, with our DFT code for the band edges and the permittivity, and pydefect 0.10.1 for the correction", "known_error": "Hydrogen's levels were 0.07 eV from measured ones on average in eight semiconductors; formation energies were 0.5 eV off for Schottky and Frenkel pairs, nearly all in halides, and a like calculation of neutral oxygen vacancies was 0.8 eV off."}, "notes": ["Charges from +1 to −1 were calculated, in a supercell of 108 atoms whose images lie 10.9 Å apart. There, at one mean-value k-point, away from Γ, VASP relaxed twelve defect structures with PBEsol, and then, with r²SCAN, the best at each charge that the defect held. A relaxation stops, often at its first step in the second functional, once it is predicted to gain under 4 meV more in the first or 8 meV in the second, and that gain is counted. One that runs out of steps may have up to 50 meV left. The size correction (after Kumagai and Oba) uses a static permittivity of 9.8 to 15.2 by axis.", "Only its likeliest places were calculated, so a lower one may have been missed. Only the nearest neighbours are listed, so longer bonds may be left out.", "The remaining notes are on the crystal's structure and ground state.", "r²SCAN puts Cu's and Ag's filled d levels too high, so such a compound's gap is typically 0.8 to 1.5 eV too narrow, and can close."], "caution": "The crystal's structure or ground state is in some doubt; see the notes after the results.", "values": {"host_band_gap_eV": 1.63, "stable_charges": [1, 0], "transition_levels": [{"charges": "+1/0", "above_valence_band_eV": 1.58, "below_conduction_band_eV": 0.05, "kind": "shallow donor"}], "formation_energy_with_fermi_level_at_valence_band_top_eV": {"+1": -0.13, "0": 1.45, "-1": 3.5}, "formation_energy_with_fermi_level_in_mid_gap_eV": 0.69, "growth_for_these_energies": {"chemical_potentials_from_elements_at_0_K_eV": {"H": -1.36}, "in_equilibrium_with": ["the phases into which the crystal would decompose, in its place", "solid SiO₂ from the Materials Project", "solid Ag₄SiO₄ from the Materials Project", "solid Ag₃O from the Materials Project", "solid H₂O from the Materials Project"]}}, "structure": {"cell": {"a": 7.996, "b": 9.211, "c": 11.367, "alpha": 112.49, "beta": 98.25, "gamma": 101.56}, "sites": [["Ag", "2i", 0.0114, 0.1968, 0.076], ["Ag", "2i", 0.1231, 0.5983, 0.1341], ["Ag", "2i", 0.1678, 0.7192, 0.4202], ["Ag", "2i", 0.1539, 0.4058, 0.4205], ["Ag", "2i", 0.2131, 0.1654, 0.5626], ["Ag", "2i", 0.3208, 0.3695, 0.9295], ["Ag", "2i", 0.3049, 0.0693, 0.0606], ["Ag", "2i", 0.3836, 0.7673, 0.0431], ["Ag", "2i", 0.4269, 0.8691, 0.3282], ["Ag", "2i", 0.4297, 0.267, 0.4076], ["Si", "2i", 0.0716, 0.966, 0.2499], ["Si", "2i", 0.2159, 0.577, 0.7451], ["Si", "2i", 0.2637, 0.9106, 0.7344], ["Si", "2i", 0.4464, 0.5118, 0.2511], ["O", "2i", 0.0158, 0.791, 0.1226], ["O", "2i", 0.1093, -0.005, 0.7082], ["O", "2i", 0.1154, 0.4093, 0.6166], ["O", "2i", 0.1572, 0.7287, 0.7216], ["O", "2i", 0.1691, 0.5797, 0.8793], ["O", "2i", 0.1768, 0.1185, 0.2231], ["O", "2i", 0.1893, 0.9588, 0.376], ["O", "2i", 0.2745, 0.4215, 0.1271], ["O", "2i", 0.3675, 0.8872, 0.6208], ["O", "2i", 0.3894, 0.5578, 0.3892], ["O", "2i", 0.3914, 0.0143, 0.8809], ["O", "2i", 0.4311, 0.6176, 0.7606], ["O", "2i", 0.4318, 0.3268, 0.7556]], "relaxed_in": "r²SCAN", "starting_structure": "a measured one from the Crystallography Open Database"}, "ground_state": {"method": "r²SCAN", "program": "our DFT code", "energy_above_hull_meV_per_atom": 23, "magnetic_order": "none"}, "notes_on_the_results": {"notes": ["Aligned by the mean electrostatic potential, HSE06's valence-band top lies 0.77 eV below r²SCAN's, and its conduction-band bottom 0.21 eV above r²SCAN's, whose gap is 0.65 eV with the supercell's settings. Unless it is said below, a deep level stays put while those edges move, so its depth changes by that edge's shift.", "The level (+1/0) is shallow: no deeper state of its electron was found by a search that began in PBEsol, and a hydrogen-like model with a calculated band mass of 0.52 free-electron masses binds it by roughly 0.052 eV. No negative state was found to be stable in the gap (though the crossing (+1/−1) lies only 0.18 eV inside the conduction band).", "At a charge of +1, it has 1 O at 0.98 Å.", "At a charge of −1 it or the atoms near it can rearrange, but the best such structure that was found misses being stable by 0.42 eV where it comes nearest: it has 3 Ag at 1.74 to 1.89 Å.", "By these energies the crystal can't form from O₂ at 1000 K and 1 bar (−1.10 eV for O), so, of the growths that its competing phases allow, the one that needs the least of that gas is taken, whether or not it is the best. These energies put the crystal 23 meV per atom above its competing phases of other formulas, which is within the functional's error, so it is taken as level with them, which narrows the chemical potentials' range or fixes them. From H₂ gas at 1000 K and 1 bar, whatever else that would form, H⁺ costs −0.78 eV with the Fermi level at the valence-band top.", "Steam and hydrogen's other gaseous compounds are counted only as solids at 0 K, so in a crystal that hydrogen reduces easily the true formation energy is higher. With the Fermi level less than 0.13 eV above the valence-band top its energy is below zero, so it would form until it had pushed the Fermi level back.", "The remaining notes are on the crystal's structure and ground state.", "The crystal's relaxation moved far from the starting structure."]}, "run_times": {"this_property": ["Our DFT code, r²SCAN single point (54 atoms, 18 k-points): 15 s on 16 vCPUs (AMD EPYC).", "Our DFT code, HSE06 single point with band energies (54 atoms, 12 k-points, bands at 1 k-point): 7.5 min on 32 vCPUs (AMD EPYC).", "Our DFT code, r²SCAN single point with band energies (54 atoms, 36 k-points, bands at 4 k-points): 28 s on 16 vCPUs (AMD EPYC).", "Our DFT code, r²SCAN DFPT Γ-point phonons, permittivity and Born charges with their ground state (54 atoms, 60 k-points, further k-points of its own for the field's response): 61 min on 16 vCPUs (AMD EPYC).", "pydefect, finite-size charge corrections, 12 runs: 2 s each on 4 vCPUs (Intel Xeon), summing to 24 s.", "Its runs, timed or not, include those on the perfect crystal, and any on an element, but not those behind its hull of competing phases."]}}